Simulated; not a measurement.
{"formula": "CoCr2O4", "space_group": "Fd-3m", "property": "the electronic and static permittivities, Born charges and optical vibrations at Γ", "method": {"name": "the dielectric response, starting from the crystal as relaxed in B3LYP", "program": "our DFT code", "run_in": "B3LYP", "as_run": ["Our DFT code calculated the response to a field and the vibrations at Γ by perturbation theory in B3LYP, for the relaxed crystal, in its magnetic order. The force constants come from a coarser k-mesh than usual, on which soft polar vibrations come out too soft."], "by_quantity": ["birefringence: B3LYP, of the electrons alone, at long wavelengths; in size", "refractive index: B3LYP, of the electrons alone, at long wavelengths"], "in_general": "Perturbation theory gives the electronic permittivity and, except in most magnets, the Born charges. Where it can't take the ground state's functional, another stands in. Harmonic vibrations give the ions' part. Against measurements, r²SCAN's electronic permittivity was typically 5% off (HSE06's 2%), at worst 31% high or 66% low, and the top frequency 3%. Across 120 crystals, r²SCAN's static permittivity was typically 4% off below 20, and 21% above. Our DFT code gives the electrons' response and force constants. A repeat uses VASP. Our own scripts take slopes where runs give only forces or Berry phases, impose symmetry and sum rules, find the modes, and apply Gonze and Lee's formulas."}, "notes": ["Our DFT code calculated the response to a field and the vibrations at Γ by perturbation theory in B3LYP, for the relaxed crystal, in its magnetic order. The force constants come from a coarser k-mesh than usual, on which soft polar vibrations come out too soft."], "values": {"electronic_permittivity": 4.9, "static_permittivity": 10.5, "refractive_index": 2.213, "birefringence": 0, "lowest_optical_vibration_at_Γ_in_cm⁻¹": 197, "highest_vibration_at_Γ_without_the_longitudinal_shift_in_cm⁻¹": 681, "highest_vibration_at_Γ_with_the_longitudinal_shift_in_cm⁻¹": 692}, "structure": {"origin_choice": 2, "cell": {"a": 8.401}, "sites": [["Co", "8a", 0.125, 0.125, 0.125], ["Cr", "16d", 0.5, 0.5, 0.5], ["O", "32e", 0.2622, 0.2622, 0.2622]], "relaxed_in": "B3LYP", "starting_structure": "a measured one from the Crystallography Open Database"}, "notes_on_the_results": {"notes": ["Electronic permittivity ε∞, with the ions held: 4.90. Well below the gap and above the vibrations, the mean gives a refractive index of 2.213.", "Born charges in e, as means over directions: Co +2.35, Cr +3.20 (principal values +2.69, +2.69 and +4.22), O −2.19.", "Static permittivity, with the ions free and the cell held: 10.5. Of the 5.56 that the ions add to the mean, 3.62 comes from the vibration at 458 cm⁻¹ (kinetic energy 69% O and 31% Cr), 0.79 from that at 573 cm⁻¹ (79% O and 20% Cr) and 0.59 from that at 388 cm⁻¹ (76% Cr, 13% O and 12% Co). The lowest vibration that adds 0.1 or more is at 211 cm⁻¹ (62% Co, 28% Cr and 11% O), and adds 0.56. The polar vibrations' mean frequency, weighted by what each adds and taken over inverse squares, is 392 cm⁻¹.", "Optical vibrations at Γ, without the longitudinal shift, in cm⁻¹: 197 (×3), 208 (×3), 211* (×3), 318 (×2), 388* (×3), 418 (×3), 433 (×3), 447 (×2), 458* (×3), 487 (×2), 495 (×3), 497, 573* (×3), 597 (×3), 641, 681. Those marked * are infrared-active. The lowest one's kinetic energy is 95% Co, and the highest one's 100% O. With the field that a long polar wave brings, the highest frequency in any direction is 692 cm⁻¹, and that vibration's kinetic energy is 72% O and 26% Cr."]}, "run_times": {"this_calculation": ["Our DFT code, B3LYP DFPT Γ-point phonons with their ground state (14 atoms, 3×3×3 k-mesh, spin-polarised): 4.4 min on 16 vCPUs (AMD EPYC).", "Our DFT code, B3LYP single point (14 atoms, 3×3×3 k-mesh, spin-polarised): 17 s on 16 vCPUs (AMD EPYC).", "Our DFT code, B3LYP DFPT permittivity and Born charges with their ground state (14 atoms, 3×3×3 k-mesh, spin-polarised): 96 s on 16 vCPUs (AMD EPYC).", "Together these used 1.7 vCPU-hours."]}}